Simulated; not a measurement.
{"formula": "La4MnOS6", "space_group": "P6_3mc", "property": "lattice thermal conductivity", "of": {"temperature_K": 300}, "method": {"name": "the phonons' Boltzmann equation with three-phonon, four-phonon and isotope scattering but none by spins, and wave-like tunnelling between branches, on forces from r²SCAN", "program": "The DFT code, phono3py 4.13 and FourPhonon 1.3, with our own scripts for the force constants", "known_error": "In our test of r²SCAN near 300 K on 7 crystals with such strongly damped phonons, it was typically a factor of 1.4 from the measured value, and mostly too low. None of those was a metal or a magnet, or held hydrogen."}, "notes": ["The conductivity is a mean over directions, for the perfect lattice as it is at 0 K, whether or not that survives to this temperature.", "The force constants were fitted to the forces in 58 randomly displaced supercells, with Born charges found by perturbation theory with PBEsol+U, on the crystal as relaxed in that, with a U of 3.9 eV on Mn.", "The forces are those of the antiferromagnetic state that was calculated, at 0 K. Heat that the spins carry is left out, and so is their scattering of phonons. That scattering would lower the lattice's part, above all where the spins are disordered. In our test at 300 K, MnF₂, MnO and MnTe, and NiO and Fe₂O₃ with a U, came out at 0.7 to 1.4 times their measured conductivities, but Cr₂O₃ at 3.4 times.", "The strongest bonds set the cubic forces' share, which says little of a loosely held atom.", "The carriers' medians are weighted by the heat that each mode carries, and that of the free path needn't be the product of the other two. These medians follow whichever modes still carry the heat, so more scattering can raise them.", "Branches are counted from the lowest at each wavevector.", "The phonons' mesh has 225 wavevectors, and a listed mode's share of the heat is that of all its equivalent wavevectors together. The modes nearest Γ also stand for the longer waves that the mesh misses, so their shares, and those of the lowest frequencies, depend on the mesh. The four-phonon rates are sampled at random, so the lifetime and share of a mode that is scattered mostly that way can be far off.", "Tunnelling between branches is in the conductivity, and is left out of the shares of the heat and of the medians.", "The grains' walls are taken to scatter every phonon. The values by axis within one grain have the bulk crystal's tunnelling.", "An element's sites are numbered in the order in which the structure lists them.", "The heat capacity and the diffusivity too are the vibrations' alone.", "Wavevectors q are in the reciprocal axes of the conventional cell.", "The remaining notes are on the crystal's structure and ground state.", "r²SCAN can choose the wrong magnetic order, or give one to a crystal that really has none."], "caution": "Some of these results are doubtful; see the notes after them.", "structure": {"cell": {"a": 9.517, "c": 6.855}, "sites": [["La", "2b", "1/3", "2/3", 0], ["La", "6c", 0.1975, 0.8025, 0.4672], ["Mn", "2a", 0, 0, 0.2804], ["O", "2b", "1/3", "2/3", 0.3459], ["S", "6c", 0.1231, 0.8769, 0.0679], ["S", "6c", 0.4693, 0.5307, 0.7453]], "relaxed_in": "r²SCAN", "starting_structure": "a measured one from the Crystallography Open Database"}, "values": {"conductivity_W_per_m_K": 0.59, "conductivity_by_axis_W_per_m_K": {"a": 0.52, "b": 0.52, "c": 0.73}, "isotopically_pure_conductivity_W_per_m_K": 0.59, "conductivity_in_100_nm_grains_W_per_m_K": 0.56, "conductivity_by_axis_within_one_100_nm_grain_W_per_m_K": {"a": 0.5, "b": 0.5, "c": 0.69}, "frequency_below_which_heat_is_carried_in_100_nm_grains_cm-1": {"50%": 57, "90%": 199}, "percent_of_heat_by_the_lowest_three_branches_in_100_nm_grains": 38, "lattice_thermal_diffusivity_mm2_per_s": 0.34, "isochoric_heat_capacity_MJ_per_m3_K": 1.71, "heat_carriers": {"median_free_path_nm": 2.0, "median_speed_km_per_s": 1.5, "median_lifetime_ps": 1.4, "percent_of_heat_capacity_that_carries_half_the_heat": 1.4}, "frequency_below_which_heat_is_carried_cm-1": {"50%": 43, "90%": 189}, "percent_of_heat_by_frequency_cm-1": {"0 to 25": 21, "25 to 50": 31, "50 to 75": 8, "75 to 100": 8, "100 to 125": 6, "125 to 150": 11, "150 to 175": 3, "175 to 200": 3, "200 to 225": 2, "225 to 250": 2, "over 250": 5}, "percent_of_heat_by_branch": {"1": 14, "2": 20, "3": 9, "4": 5, "5": 6, "6": 1, "7 to 72": 45}, "modes_that_carry_the_most_heat": [{"branch": 2, "at": "q = (1/5, 0, 1/9)", "equivalent_wavevectors": 12, "frequency_cm-1": 25, "speed_km_per_s": 2.3, "lifetime_ps": 8.9, "percent_of_heat": 11.4}, {"branch": 1, "at": "q = (1/5, 0, 0)", "equivalent_wavevectors": 6, "frequency_cm-1": 18, "speed_km_per_s": 2.1, "lifetime_ps": 9.8, "percent_of_heat": 6.2}, {"branch": 3, "at": "q = (0, 0, 1/9)", "equivalent_wavevectors": 2, "frequency_cm-1": 27, "speed_km_per_s": 4.9, "lifetime_ps": 8.0, "percent_of_heat": 6.0}, {"branch": 2, "at": "q = (1/5, 0, 0)", "equivalent_wavevectors": 6, "frequency_cm-1": 19, "speed_km_per_s": 1.8, "lifetime_ps": 9.7, "percent_of_heat": 4.6}, {"branch": 1, "at": "q = (1/5, 0, 1/9)", "equivalent_wavevectors": 12, "frequency_cm-1": 21, "speed_km_per_s": 1.3, "lifetime_ps": 8.1, "percent_of_heat": 3.3}, {"branch": 5, "at": "q = (1/5, 0, 1/9)", "equivalent_wavevectors": 12, "frequency_cm-1": 43, "speed_km_per_s": 3.2, "lifetime_ps": 1.1, "percent_of_heat": 2.7}, {"branch": 2, "at": "q = (0, 0, 1/9)", "equivalent_wavevectors": 2, "frequency_cm-1": 12, "speed_km_per_s": 2.1, "lifetime_ps": 16, "percent_of_heat": 2.3}, {"branch": 1, "at": "q = (0, 0, 1/9)", "equivalent_wavevectors": 2, "frequency_cm-1": 12, "speed_km_per_s": 2.1, "lifetime_ps": 16, "percent_of_heat": 2.3}], "heat_capacity_weighted_anharmonic_linewidth_percent_of_frequency": 6.6, "cubic_forces_at_classical_thermal_displacements_percent_of_harmonic": 16, "four_phonon_percent_of_heat_carrying_phonons_scattering": 23, "tunnelling_percent_of_conductivity": 52}, "ground_state": {"method": "r²SCAN", "program": "dft", "energy_above_hull_meV_per_atom": 15, "magnetic_order": "antiferromagnetic"}, "notes_on_the_results": {"notes": ["The conductivity would be 17% higher without four-phonon scattering, and unchanged in the relaxation-time approximation.", "Our own correction for the longest sound waves, which phono3py's mesh samples poorly, gives 6% of the conductivity.", "Tunnelling isn't calculated again for the mean values without four-phonon scattering, with one isotope of each element and in grains, but is held at 0.31 W/(m K).", "By the fitted force constants, the lowest optical mode at Γ is 32 cm⁻¹, moving the atoms mostly perpendicular to c, with 85% of its kinetic energy on La (81% on La1) and 15% on S (15% on S2); and the lowest mode of the waves that double the cell, at L, is 21 cm⁻¹, moving the atoms mostly perpendicular to c, with 81% of its kinetic energy on La (52% on La1 and 28% on La2) and 16% on S. Under 40 cm⁻¹ the fit can be off by tens of cm⁻¹, and can hide a weak instability.", "At 300 K its phonons are strongly damped. Heat then also shifts their frequencies, which is left out, and can change the value by a third or more.", "A separate calculation of its harmonic spectrum, by frozen waves, found no imaginary mode at its own wavevectors.", "The remaining notes are on the crystal's structure and ground state.", "Without a U, the gap in r²SCAN of a compound with moments on an open d shell can be several times too narrow."]}, "run_times": {"this_property": ["Drawing of randomly displaced supercells: 2 s on 4 vCPUs (AMD EPYC).", "r²SCAN single point, 62 runs (spin-polarised): from 18 s (72 atoms, 2 k-points) to 76 s (120 atoms, 2 k-points) on 16 vCPUs, summing to 39 min.", "PBEsol+U single point (24 atoms, 36 k-points, spin-polarised): 37 s on 4 vCPUs (AMD EPYC).", "PBEsol+U single point (24 atoms, 96 k-points, spin-polarised): 24 s on 16 vCPUs (AMD EPYC).", "PBEsol+U relaxation (24 atoms, 36 k-points, spin-polarised, 7 steps): 31 s on 16 vCPUs (AMD EPYC).", "PBEsol+U single point with band energies, 3 runs (24 atoms, 96 k-points, spin-polarised): from 37 s (bands at 15 k-points) to 74 s (bands at 51 k-points) on 16 vCPUs (AMD EPYC), summing to 2.6 min.", "PBEsol+U DFPT permittivity and Born charges with their ground state (24 atoms, 36 k-points, 6×6×6 k-mesh for the field's response in a reduced basis, spin-polarised): 7.0 min on 32 vCPUs (AMD EPYC).", "phono3py and FourPhonon, phonon Boltzmann transport with three-phonon scattering and randomly sampled four-phonon processes, after a fit of force constants to given forces (24 atoms, 225 three-phonon q-points): 2.3 min on 16 vCPUs (AMD EPYC).", "Together these used 16 vCPU-hours."]}}